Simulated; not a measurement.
{"formula": "BiGeTe3", "space_group": "P-31m", "property": "point defect", "of": {"defect": "Br on Te's site"}, "method": {"name": "r²SCAN+rVV10 supercell at one k-point, searched from several starting structures in PBEsol, corrected for its size, and set against HSE06's band edges", "program": "VASP 6.6.1, with our DFT code for the band edges and the permittivity, and pydefect 0.10.1 for the correction"}, "notes": ["Charges from +1 to −1 were calculated, in a supercell of 50 atoms whose images lie 10.3 Å apart. There, at one mean-value k-point, away from Γ, VASP relaxed twelve defect structures with PBEsol, and then, with r²SCAN+rVV10, the best at each charge that the defect held. A relaxation stops, often at its first step in the second functional, once it is predicted to gain under 4 meV more in the first or 8 meV in the second, and that gain is counted. One that runs out of steps may have up to 50 meV left. The size correction (after Kumagai and Oba) uses a static permittivity of 11 to 36 by axis, from our DFT code's perturbation theory with r²SCAN. That functional gives this crystal a direct gap of only 0.54 eV, so the permittivity is a rough one, from a coarse k-mesh that avoids the points of high symmetry.", "Br₂ is taken as no richer than at 1000 K and 1 bar, and all else is at 0 K.", "Only the nearest neighbours are listed, so longer bonds may be left out.", "The remaining notes are on the crystal's structure and ground state.", "Without spin–orbit coupling, the gap in r²SCAN+rVV10 of a compound of Pb, Bi or Po can be far wider than the real one, as it is in PbTe and Bi₂Te₃.", "With spin–orbit coupling a gap in r²SCAN+rVV10 is usually too narrow, so it needn't be nearer the real one than the gap without."], "caution": "Some of these results are doubtful; see the notes after them.", "structure": {"cell": {"a": 7.359, "c": 7.258}, "sites": [["Bi", "2c", "1/3", "2/3", 0], ["Ge", "2e", 0, 0, 0.1661], ["Te", "6k", 0.3349, 0, 0.277]], "relaxed_in": "r²SCAN+rVV10", "starting_structure": "a calculated one, made by putting other elements into a structure from the Materials Project or the Crystallography Open Database and relaxing it with the learned potential PET-OMat"}, "values": {"host_band_gap_eV": 0.75, "stable_charges": [1, -1], "transition_levels": [{"charges": "+1/-1", "above_valence_band_eV": 0.44, "below_conduction_band_eV": 0.31}], "formation_energy_with_fermi_level_at_valence_band_top_eV": {"+1": 0.33, "0": 1.0, "-1": 1.21}, "formation_energy_with_fermi_level_in_mid_gap_eV": 0.7, "growth_for_these_energies": {"favours_the_defect": "most", "chemical_potentials_from_elements_at_0_K_eV": {"Br": -1.08, "Te": -0.18}, "in_equilibrium_with": ["Br₂ gas at 1000 K and 1 bar", "elemental Ge", "solid Bi₂Te₃ from the Materials Project"]}, "capture_of_a_carrier": {"charge_before": 0, "captures": "electron", "zero_phonon_line_eV": 0.54, "relaxation_energy_eV": 0.5, "mean_phonon_energy_meV": 12, "huang_rhys_factor": 41.2, "classical_barrier_to_nonradiative_capture_eV": 0.0, "emission_peak_if_radiative_eV": null, "emission_width_at_300_K_eV": null}}, "ground_state": {"method": "r²SCAN+rVV10", "program": "our DFT code", "energy_above_hull_meV_per_atom": 0, "magnetic_order": "none"}, "notes_on_the_results": {"notes": ["Aligned by the mean electrostatic potential, HSE06's valence-band top lies 0.13 eV below r²SCAN+rVV10's, and its conduction-band bottom 0.13 eV above r²SCAN+rVV10's, whose gap is 0.49 eV with the supercell's settings. Spin–orbit coupling is left out, and may narrow that gap by up to about 1 eV. Unless it is said below, a deep level stays put while those edges move, so its depth changes by that edge's shift.", "The level (+1/−1) takes more than one electron at once (negative U), and there the charge 0 lies 0.23 eV higher.", "At a charge of +1, it has 1 Ge at 2.47 Å, where Te had 1 Ge at 2.59 Å, and lies 0.3 Å off the site. At a charge of −1, it has 2 Bi at 3.00 Å and 1 Ge at 2.99 Å, where Te had 1 Ge at 2.59 Å and 2 Bi at 3.17 Å, and lies 0.6 Å off the site, and 2 Ge atoms have moved 0.8 to 0.9 Å off their sites.", "At a charge of 0 the defect can capture an electron from the conduction-band bottom, which frees 0.54 eV. The atoms then move, by 7.5 amu^½ Å in mass-weighted distance, and give 0.50 eV to phonons, so the emission peaks at 0.04 eV. Of that relaxation, 0.05 eV is the correction for the cell's size, mostly for the ions' polarisation beyond it. The motion and its forces are only those within the cell. By the forces that set off that motion, the phonons' mean energy is 12 meV, and so the Huang–Rhys factor is 41. That makes the band 0.18 eV wide at half its height in the cold, and 0.38 eV at 300 K. The two states' parabolas cross 0.00 eV up, which is the classical barrier to capture without light. Any error in HSE06's gap passes into these energies. This capture is at the level (0/−1), 0.21 eV above the valence-band top and 0.54 eV below the conduction-band bottom. That isn't among the levels above, since the state at a charge of 0 misses being stable by 0.23 eV where it comes nearest. In that state, with one unpaired electron and 73% of the atoms' spin on one Ge, one Br and two Te, it has 1 Ge at 2.78 Å and 2 Bi at 3.10 Å, where Te had 1 Ge at 2.59 Å and 2 Bi at 3.17 Å, and lies 0.3 Å off the site. Stiff modes rule the phonons' mean energy, so the Huang–Rhys factor is a lower bound. By these energies so much of what the capture frees goes to phonons that it would hardly give light, so its peak and width are only for information. In our tests in GaN, this method's emission peaks were 0.15 to 0.9 eV too low.", "Not every starting structure settled in the search for a distortion that traps an electron at a charge of +1, so a lower state at a charge of 0 may have been missed."], "on_the_method": {"known_error": "Twenty donors' levels were 0.15 eV from measured ones on average, but the seven deeper than 0.1 eV were 0.4 off and the worst 1.4; formation energies were 0.5 eV off for Schottky and Frenkel pairs, nearly all in halides, and a like calculation of neutral oxygen vacancies was 0.8 eV off."}}, "run_times": {"this_property": ["Our DFT code, r²SCAN single point, 2 runs (10 atoms): 6 s (36 k-points) and 9 s (5×5×5 k-mesh) on 4 vCPUs (AMD EPYC).", "Our DFT code, r²SCAN single point with band energies (10 atoms, 81 k-points, bands at 66 k-points): 9 s on 16 vCPUs (AMD EPYC).", "Our DFT code, r²SCAN single point with band energies, 2 runs (10 atoms, 81 k-points): 10 s (bands at 22 k-points) and 10 s (bands at 21 k-points) on 4 vCPUs (AMD EPYC).", "Our DFT code, HSE06 single point with band energies (10 atoms, 4×4×4 k-mesh, bands at 1 k-point): 49 s on 16 vCPUs (AMD EPYC).", "Our DFT code, r²SCAN single point with band energies (10 atoms, 4×4×4 k-mesh, bands at 4 k-points): 7 s on 4 vCPUs (Intel Xeon Platinum 8488C).", "Our DFT code, r²SCAN DFPT permittivity and Born charges with their ground state (10 atoms, 3×3×3 k-mesh): 6.8 min on 4 vCPUs (Intel Xeon 6975P-C).", "Our DFT code, r²SCAN DFPT Γ-point phonons with their ground state (10 atoms, 3×3×3 k-mesh): 20 min on 4 vCPUs (AMD EPYC 9R45).", "pydefect, finite-size charge corrections, 20 runs: 2 to 3 s each on 4 vCPUs (AMD EPYC), summing to 47 s.", "Its runs, timed or not, include those on the perfect crystal, and any on an element, but not those behind its hull of competing phases."]}}